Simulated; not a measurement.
{"formula": "Ca3Ag4Ga4", "space_group": "Immm", "property": "orbital make-up of the electronic states", "method": {"name": "r²SCAN, with Löwdin's projections of the states", "program": "our DFT code", "known_error": "In our tests on 61 crystals, our DFT code and VASP agreed within 0.05 eV on a centre and 1 point on a share nine times in ten, but another choice of orbitals often changes a share by 10 to 60% of itself, and typically moves a centre by 0.1 eV, or by 0.3 for an early metal's d and 0.7 for a metal's p."}, "notes": ["Our DFT code projects the states on free atoms' orbitals, made orthogonal by Löwdin's method, and our own script averages over energy, so counts and shares are approximate.", "A shell's centre is the mean energy of the middle 80% of its filled states, over all its element's atoms, and its marks are the means around their 10% and 90% points. Its count includes its share of the bonds, so a formally empty shell has one too.", "Energies are from the Fermi level, and states are counted down to −12 eV, or −17 for Ga 4s and Ga 4p. A shell may have gaps between its marks, so its centre is a mean and needn't be a level. Weight in a distant band can pull a mark far out, and the centre too.", "Densities of states are of both spins, and are converged to about 5%, except beside narrow peaks and in dips. Those at the Fermi level are averaged over about 0.1 eV, so beside a steep edge they take in its tail.", "The rest of the states lies in shells that aren't named, such as most elements' outer s, or in no orbital, as between the atoms. Most metals' empty p shells aren't projected on, so their neighbours' counts and shares take in part of that weight.", "The empty d shell of Ca is projected on for the shares, and not for the counts.", "The d shell of Ca is wide enough to take in part of the neighbours' states, so its weight at the Fermi level can be too high."], "values": {"filled_shells": {"Ag 4d": {"electrons_per_atom": 9.8, "centre_eV": -5.18, "lower_mark_eV": -6.0, "upper_mark_eV": -4.3}, "Ga 4s": {"electrons_per_atom": 1.5, "centre_eV": -6.28, "lower_mark_eV": -8.1, "upper_mark_eV": -2.0}, "Ga 4p": {"electrons_per_atom": 2.8, "centre_eV": -2.17, "lower_mark_eV": -5.7, "upper_mark_eV": -0.3}}, "states_at_the_fermi_level_per_eV_per_atom": 0.44, "mean_states_per_eV_per_atom_in_ranges_from_the_fermi_level": {"−1.5 to 0 eV": 0.44, "−0.3 to 0 eV": 0.46, "0 to 0.3 eV": 0.47, "0 to 1.5 eV": 0.39}, "shares_at_the_fermi_level_percent": {"Ga 4p": 57, "Ca 3d": 23, "Ag 4d": 6, "Ga 4s": 4, "the rest": 11}, "states_at_the_fermi_level_per_eV_per_atom_of_its_element": {"Ca 3d": 0.37, "Ag 4d": 0.07, "Ga 4s": 0.045, "Ga 4p": 0.7}}, "structure": {"cell": {"a": 3.804, "b": 4.563, "c": 27.169}, "sites": [["Ca", "2a", 0, 0, 0], ["Ca", "4j", 0.5, 0, 0.3563], ["Ag", "4i", 0, 0, 0.258], ["Ag", "4j", 0.5, 0, 0.0941], ["Ga", "4i", 0, 0, 0.4532], ["Ga", "4j", 0.5, 0, 0.1898]], "relaxed_in": "r²SCAN", "starting_structure": "a calculated one from the Alexandria database"}, "ground_state": {"method": "r²SCAN", "program": "our DFT code", "energy_above_hull_meV_per_atom": 53, "magnetic_order": "none"}, "notes_on_the_results": {"notes": ["Within 1.5 eV of the Fermi level the density of states, per eV and atom and averaged over about 0.1 eV, is highest (0.50) at −0.50 eV. Within 1.5 eV of the Fermi level it is lowest (0.34) at +1.45 eV.", "The remaining notes are on the crystal's structure and ground state.", "The crystal's relaxation began in space group C2/m with 11 atoms in the primitive cell, and ended within 0.03 Å of the higher symmetry of space group Immm."]}, "run_times": {"this_property": ["Our DFT code, r²SCAN single point with density of states, 2 runs (11 atoms, 800 k-points, 4,335-point k-mesh for the density of states): 3.6 to 4.9 min each on 16 vCPUs (Intel Xeon).", "Of these, the runs added for the analysis of the shells (methods run: r²SCAN) used 58 vCPU-minutes.", "Of these, the runs added for the analysis of the Fermi level (methods run: r²SCAN) used 79 vCPU-minutes.", "A calculation may also rest on runs that weren't added for it."]}}